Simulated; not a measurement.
{"formula": "Au6ZnIn", "space_group": "P4/mmm", "property": "relaxed structure and formation energy", "method": {"name": "r²SCAN", "program": "dft", "known_error": "On alloys and other crystals with few anions or none in our tests, it missed measured formation enthalpies by 0.05 eV per atom and volumes by 1.5% on average. Its competing phases and elements may have used any of our builds. Put on one zero, their energies agreed within 0.13 meV per atom in nine of ten, but about one magnetic run in fifty ended in another state."}, "notes": ["A learned potential took the relaxation's first steps, and DFT finished it. No distortion of lower symmetry was looked for, except any that an order of spins or orbitals brings, so the crystal may be unstable against one.", "The values with spin–orbit coupling rest on a further run, with no atom moved. All the others leave it out.", "The hull is built from a list of measured and predicted phases of these elements, in the same method. Most of those were relaxed by a learned potential and then loosely by DFT, which in a few left the potential's cell as it was.", "In our tests the cohesive energies of 22 transition metals missed by 0.4 eV per atom on average, and a compound carries its elements' errors in proportion.", "The states at the Fermi level are averaged over about 0.1 eV.", "A label such as Au1 counts that element's sites, in the structure's order.", "The formation energy is relative to fcc Au, hcp Zn and tetragonal In.", "Our list of phases has no other structure of this formula, so none was compared."], "values": {"formation_energy_eV_per_atom": -0.114, "energy_above_hull_meV_per_atom": 32, "cohesive_energy_eV_per_atom": 3.16, "band_gap_eV": 0.0, "states_at_fermi_level_per_eV_per_atom": 0.32, "unenhanced_sommerfeld_coefficient_mJ_per_K2_per_mol_of_atoms": 0.76, "density_g_per_cm3": 16.11, "volume_Å3_per_atom": 17.55, "magnetic_order": "none", "formation_energy_with_spin_orbit_eV_per_atom": -0.117, "band_gap_with_spin_orbit_eV": 0.0, "states_at_fermi_level_with_spin_orbit_per_eV_per_atom": 0.34, "dimensions_of_bonding": 3, "is_polar": false, "nearest_neighbours_Å": {"Au–Au": 2.86, "Au–Zn": 2.86, "Au–In": 2.91}, "neighbours": {"Au1": "8 Au at 2.86 Å and 4 Zn at 2.91 Å [cuboctahedron]", "Au2": "4 In at 2.91 Å and 8 Au at 2.98 Å [cuboctahedron]", "Au3": "8 Au (2 at 2.86, 4 at 2.91 and 2 at 2.98 Å), 2 Zn at 2.86 Å and 2 In at 2.98 Å [cuboctahedron]", "Zn": "12 Au (8 at 2.86 and 4 at 2.91 Å) [cuboctahedron]", "In": "12 Au (4 at 2.91 and 8 at 2.98 Å) [cuboctahedron]"}, "lowest_mixture_of_other_formulas": [{"formula": "Au3Zn", "space_group": "Cmce", "share_of_atoms": 0.5, "formation_energy_eV_per_atom": -0.149, "structure_is_from": "the Materials Project"}, {"formula": "Au10In3", "space_group": "P6_3/m", "share_of_atoms": 0.464, "formation_energy_eV_per_atom": -0.131, "structure_is_from": "the Materials Project"}, {"formula": "AuIn", "space_group": "Cmcm", "share_of_atoms": 0.036, "formation_energy_eV_per_atom": -0.28, "structure_is_from": "our own calculations"}], "energy_above_that_mixture_meV_per_atom": 32}, "structure": {"cell": {"a": 4.113, "c": 8.296}, "sites": [["Au", "1a", 0, 0, 0], ["Au", "1b", 0, 0, 0.5], ["Au", "4i", 0, 0.5, 0.2393], ["Zn", "1c", 0.5, 0.5, 0], ["In", "1d", 0.5, 0.5, 0.5]], "relaxed_in": "r²SCAN", "before_relaxation": {"source": "a calculated one from the Alexandria database", "space_group": "P4/mmm", "cell": {"a": 4.249, "c": 8.027}, "sites": [["Au", "1a", 0, 0, 0], ["Au", "1b", 0, 0, 0.5], ["Au", "4i", 0, 0.5, 0.24], ["Zn", "1c", 0.5, 0.5, 0], ["In", "1d", 0.5, 0.5, 0.5]]}}, "notes_on_the_results": {"notes": ["No lower state came from starting with parallel spins."]}, "run_times": {"relaxation_and_ground_state": ["The learned potential PET-MAD, first guess at the structure, which DFT may not use (8 atoms): 12 s on 4 vCPUs (AMD EPYC).", "r²SCAN single point, 5 runs (8 atoms): from 7 s (64 k-points, spin-polarised) to 24 s (216 k-points, spin-polarised, light settings) on 4 vCPUs, summing to 65 s.", "r²SCAN relaxation (8 atoms, 294 k-points, 9 steps): 19 s on 4 vCPUs (AMD EPYC).", "r²SCAN relaxation (8 atoms, 648 k-points, 8 steps): 13 s on 16 vCPUs (AMD EPYC).", "r²SCAN single point with band energies (8 atoms, 294 k-points, bands at 160 k-points): 18 s on 4 vCPUs (AMD EPYC).", "r²SCAN single point with density of states (8 atoms, 128 k-points, 1,024-point k-mesh for the density of states): 13 s on 4 vCPUs (AMD EPYC).", "r²SCAN+SOC single point with density of states (8 atoms, 128 k-points, 1,024-point k-mesh for the density of states): 26 s on 16 vCPUs (Intel Xeon).", "Together these used 19 vCPU-minutes."]}}